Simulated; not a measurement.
{"formula": "PbHfO3", "space_group": "Pbam", "property": "the elastic constants, and the bulk, shear and Young's moduli, in a hybrid", "method": {"name": "small strains in a hybrid, starting from the crystal as relaxed in r²SCAN0", "program": "dft", "run_in": "r²SCAN0", "as_run": ["The DFT code strained the relaxed crystal in r²SCAN0. Its stresses are corrected for a coarse k-mesh by runs of r²SCAN."], "in_general": "The crystal is strained slightly along each independent direction, in the hybrid that relaxed it and its own magnetic order. Each cell's atoms are relaxed on a coarse k-mesh, and r²SCAN's change of stress on a fine one corrects for that, except in a magnetic or correlated insulator, or where a strain nearly closes r²SCAN's gap. The moduli are Hill's means at 0 K. The DFT code relaxes the crystal and each strained cell's atoms, and gives the stresses. Our own scripts combine them and fit the constants."}, "notes": ["The DFT code strained the relaxed crystal in r²SCAN0. Its stresses are corrected for a coarse k-mesh by runs of r²SCAN."], "values": {"bulk_modulus_in_GPa": 138, "shear_modulus_in_GPa": 83, "Young's_modulus_in_GPa": 208}, "structure": {"cell": {"a": 5.855, "b": 11.698, "c": 8.156}, "sites": [["Pb", "4g", 0.2015, 0.1315, 0], ["Pb", "4h", 0.1942, 0.1253, 0.5], ["Hf", "8i", 0.2405, 0.3766, 0.2504], ["O", "4e", 0, 0, 0.2924], ["O", "4f", 0, 0.5, 0.2667], ["O", "4g", 0.2011, 0.8995, 0], ["O", "4h", 0.2245, 0.8474, 0.5], ["O", "8i", 0.0308, 0.2385, 0.2235]], "relaxed_in": "r²SCAN0", "starting_structure": "a measured one from the Crystallography Open Database"}, "notes_on_the_results": {"notes": ["Elastic constants in GPa (atoms relaxed under strains of about 1%, x along a and y in the plane of a and b): C₁₁ = 205, C₁₂ = 86.9, C₁₃ = 65.4, C₂₂ = 287, C₂₃ = 98.5, C₃₃ = 271, C₄₄ = 83.3, C₅₅ = 73.9, C₆₆ = 89.7.", "A polycrystal, by Hill's mean: bulk modulus 138 GPa, shear modulus 83.0 GPa, Young's modulus 208 GPa, Poisson's ratio 0.25.", "Held at the hybrid's lattice and not its own, and with its atoms relaxed, r²SCAN gives a bulk modulus of 143 GPa and a shear modulus of 80.6 GPa."]}, "run_times": {"this_calculation": ["r²SCAN relaxation in a fixed cell for the elastic constants, 7 runs (40 atoms, 36 k-points): from 40 s (7 steps) to 74 s (6 steps) on 16 vCPUs, summing to 6.7 min.", "r²SCAN0 relaxation in a fixed cell for the elastic constants, 6 runs (40 atoms, 4 k-points): from 34 s to 54 s (both of those: 5 steps) on 16 vCPUs, summing to 4.5 min.", "r²SCAN single point for the elastic constants, 6 runs (40 atoms, 4 k-points): 8 s each on 4 vCPUs (AMD EPYC), summing to 48 s.", "r²SCAN single point for the elastic constants, 6 runs (40 atoms, 36 k-points): 9 to 14 s each on 16 vCPUs (AMD EPYC), summing to 71 s.", "Together these used 3.3 vCPU-hours."]}}